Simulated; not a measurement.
{"series": "Core levels after adsorption of the compounds MF6 on bare Rh(111)", "what_changes": "the central atom M", "about": "These values are gathered from the members' own records, and the series may have further members that aren't given here. A pair of members is compared in the methods that have both. The methods disagree on it if two put it in opposite orders, each by more than any stated margin, and it's otherwise too close to tell if one is within that margin. Signs are counted likewise. A percentage is null where the mean size is within the margin. Agreement between methods doesn't show that they're right.", "quantities": [{"quantity": "shift of the named atom's line from the free molecule's, in eV", "methods_and_checks": ["Plane-wave PAW DFT in VASP 6.6.1, as the difference of total energies with and without a core hole, corrected on a surface for the hole's periodic images. Each functional takes the same structure, which r²SCAN+rVV10 in our DFT code relaxed, mostly from a learned potential's proposal. Each element's binding energies are tied to one measured line, so the functionals' agreement on their size shows little, and it's their changes between members that test them. The runs have a frozen core, and on our test molecules r²SCAN's 2p shifts of Al, Si, P and S were on average 6 to 7% larger than all-electron PySCF's, by up to 0.6 eV, and some metals' were off by as large a share or more. A small shift whose initial- and final-state parts nearly cancel can be off by a larger one. A member with unlike atoms of an element gives the sort that its note names. Unless the quantity names an element, that atom can be of another element from one member to the next, as the one that binds comes first. Outside metals each face has its own zero, its vacuum level, so a change of binding energy between faces includes that of their potentials, and spectra wouldn't show it as it stands. Members can differ in their site and coverage, and their own records have the known errors."], "members": [{"member": "MoF6", "note": "3d5/2 of Mo in MoF6, bonded to 6 F, and to Rh of the surface; counted from free MoF6's Mo bonded to 6 F; its sort is unchecked against measurements", "r²SCAN": -7.66, "RPBE": -7.29, "PBEsol": -6.98}, {"member": "WF6", "note": "4f7/2 of W in WF6, bonded to 6 F, and to Rh of the surface; counted from free WF6's W bonded to 6 F; its sort is unchecked against measurements", "r²SCAN": -6.39, "RPBE": -6.07, "PBEsol": -5.82}], "agreement": {"margin": 0.1, "all methods": {"on_each_member's_sign": {"agree": 2, "disagree": 0}, "on_each_pair's_order": {"agree": 1, "disagree": 0}}, "RPBE against r²SCAN": {"on_each_member's_sign": {"agree": 2, "disagree": 0}, "on_each_pair's_order": {"agree": 1, "disagree": 0}, "mean_difference": 0.345, "mean_absolute_difference_as_percent_of_the_mean_size": 4.9, "mean_absolute_difference_in_changes_between_members_as_percent_of_their_mean_size": 3.9}, "PBEsol against r²SCAN": {"on_each_member's_sign": {"agree": 2, "disagree": 0}, "on_each_pair's_order": {"agree": 1, "disagree": 0}, "mean_difference": 0.625, "mean_absolute_difference_as_percent_of_the_mean_size": 8.9, "mean_absolute_difference_in_changes_between_members_as_percent_of_their_mean_size": 8.7}}}, {"quantity": "F 1s binding energy from the Fermi level, in eV", "methods_and_checks": ["Plane-wave PAW DFT in VASP 6.6.1, as the difference of total energies with and without a core hole, corrected on a surface for the hole's periodic images. Each functional takes the same structure, which r²SCAN+rVV10 in our DFT code relaxed, mostly from a learned potential's proposal. Each element's binding energies are tied to one measured line, so the functionals' agreement on their size shows little, and it's their changes between members that test them. The runs have a frozen core, and on our test molecules r²SCAN's 2p shifts of Al, Si, P and S were on average 6 to 7% larger than all-electron PySCF's, by up to 0.6 eV, and some metals' were off by as large a share or more. A small shift whose initial- and final-state parts nearly cancel can be off by a larger one. A member with unlike atoms of an element gives the sort that its note names. Unless the quantity names an element, that atom can be of another element from one member to the next, as the one that binds comes first. Outside metals each face has its own zero, its vacuum level, so a change of binding energy between faces includes that of their potentials, and spectra wouldn't show it as it stands. Members can differ in their site and coverage, and their own records have the known errors."], "members": [{"member": "MoF6", "note": "1s of F in MoF6, bonded to Mo, and to Rh of the surface; its sort is unchecked against measurements", "r²SCAN": 683.08, "RPBE": 683.08, "PBEsol": 683.21}, {"member": "WF6", "note": "1s of F in WF6, bonded to W, and to Rh of the surface; its sort is unchecked against measurements", "r²SCAN": 683.4, "RPBE": 683.37, "PBEsol": 683.47}], "agreement": {"margin": 0.1, "all methods": {"on_each_member's_sign": {"agree": 2, "disagree": 0}, "on_each_pair's_order": {"agree": 1, "disagree": 0}}, "RPBE against r²SCAN": {"on_each_member's_sign": {"agree": 2, "disagree": 0}, "on_each_pair's_order": {"agree": 1, "disagree": 0}, "mean_difference": -0.015, "mean_absolute_difference_as_percent_of_the_mean_size": 0.0, "mean_absolute_difference_in_changes_between_members_as_percent_of_their_mean_size": 9.4}, "PBEsol against r²SCAN": {"on_each_member's_sign": {"agree": 2, "disagree": 0}, "on_each_pair's_order": {"agree": 1, "disagree": 0}, "mean_difference": 0.1, "mean_absolute_difference_as_percent_of_the_mean_size": 0.0, "mean_absolute_difference_in_changes_between_members_as_percent_of_their_mean_size": 18.7}}}, {"quantity": "shift from the substrate's own line, of a surface atom that the species has changed, in eV", "methods_and_checks": ["Plane-wave PAW DFT in VASP 6.6.1, as the difference of total energies with and without a core hole, corrected on a surface for the hole's periodic images. Each functional takes the same structure, which r²SCAN+rVV10 in our DFT code relaxed, mostly from a learned potential's proposal. Each element's binding energies are tied to one measured line, so the functionals' agreement on their size shows little, and it's their changes between members that test them. The runs have a frozen core, and on our test molecules r²SCAN's 2p shifts of Al, Si, P and S were on average 6 to 7% larger than all-electron PySCF's, by up to 0.6 eV, and some metals' were off by as large a share or more. A small shift whose initial- and final-state parts nearly cancel can be off by a larger one. A member with unlike atoms of an element gives the sort that its note names. Unless the quantity names an element, that atom can be of another element from one member to the next, as the one that binds comes first. Outside metals each face has its own zero, its vacuum level, so a change of binding energy between faces includes that of their potentials, and spectra wouldn't show it as it stands. Members can differ in their site and coverage, and their own records have the known errors."], "members": [{"member": "MoF6", "note": "3d5/2 of surface Rh bonded to 9 Rh, and to F of the species; its sort is unchecked against measurements", "r²SCAN": -0.3, "RPBE": -0.32, "PBEsol": -0.3}, {"member": "WF6", "note": "3d5/2 of surface Rh bonded to 9 Rh, and to F of the species; its sort is unchecked against measurements", "r²SCAN": -0.24, "RPBE": -0.27, "PBEsol": -0.25}], "agreement": {"margin": 0.1, "all methods": {"on_each_member's_sign": {"agree": 2, "disagree": 0}, "on_each_pair's_order": {"agree": 0, "disagree": 0, "too_close_to_tell": 1}}, "RPBE against r²SCAN": {"on_each_member's_sign": {"agree": 2, "disagree": 0}, "on_each_pair's_order": {"agree": 0, "disagree": 0, "too_close_to_tell": 1}, "mean_difference": -0.025, "mean_absolute_difference_as_percent_of_the_mean_size": 9.3, "mean_absolute_difference_in_changes_between_members_as_percent_of_their_mean_size": null}, "PBEsol against r²SCAN": {"on_each_member's_sign": {"agree": 2, "disagree": 0}, "on_each_pair's_order": {"agree": 0, "disagree": 0, "too_close_to_tell": 1}, "mean_difference": -0.005, "mean_absolute_difference_as_percent_of_the_mean_size": 1.9, "mean_absolute_difference_in_changes_between_members_as_percent_of_their_mean_size": null}}}]}